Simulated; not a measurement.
{"conductor": "CoSi2 (fluorite)", "space_group": "Fm-3m (225)", "shape": "a free-standing wire along [110]", "atoms_in_the_bare_cut's_repeat": "Co6Si12", "nominal_diameter_nm_at_r²SCAN's_lattice": 0.87, "series": ["The wires of CoSi2 (fluorite) along [110]", "Conductors' bare wires of about 0.8 nm in diameter"], "about": "The ballistic conductance counts the channels that are open along the current, with the atoms at rest. It's the most that this perfect periodic structure could pass, with ideal contacts, and isn't a resistivity: a real line conducts far less once it's longer than a mean free path, and roughness can scatter its surface's states most.", "method": "Plane-wave PAW DFT in VASP, in r²SCAN, PBEsol and RPBE, at 450 eV, with the datasets Si and Co, about 11 Å of vacuum and no dipole correction. The structure is r²SCAN's, and in PBEsol and RPBE it's scaled evenly to that method's own bulk volume, without being relaxed again. The self-consistent run, which gives the work function, has a Gaussian smearing of 0.06 eV, and k-points that span 60 Å or more. In its fixed potential we took the bands and their slopes at 51 k-points in r²SCAN, on a mesh that is 3 times as fine near the Fermi level. Our own script then continued each level linearly across its cell of that mesh, found the chemical potential at 300 K, and averaged the number of open channels over the electrons' energies. The bulk's values are calculated likewise, along the same direction. The nominal diameter and cross-section are those of a cylinder that holds the conductor's atoms at the bulk's mean volume for an atom. The excess energy is at 0 K, over as much of the bulk crystal as its atoms make. 1 fΩ m² is 10⁻¹⁵ Ω m², and one quantum is 77.5 µS.", "structure_found_by": "Of the round cuts of about this diameter through the crystal, we took the one that breaks the fewest bonds for its girth and keeps near the formula, by a count of bonds and not by DFT. It keeps r²SCAN's bulk lattice along its axis, in the shortest repeat. PBEsol relaxed all its atoms, both as cut and from a shaken start with no symmetry. The shaken one ended no lower, to within 7 meV, so r²SCAN then relaxed the other. Longer repeats and other packings weren't searched, so it needn't be the lowest form, and a real wire might reconstruct or break up. r²SCAN's relaxation has 0.1 eV of smearing, and k-points that span 40 Å or more. With those it also tried a start with parallel moments and one with mixed signs. No moment of 0.1 μB stayed that lowers the cell by 3 meV, so the final runs start with no spin. r²SCAN was also searched again with its final run's settings, from parallel and mixed moments, and the lowest settled state is taken if it's over 3 meV lower, in that method alone and with no further relaxation.", "tests": "Our sums gave free electrons' exact conductance within 1% in one, two and three dimensions, but they can miscount at a node or a small gap, usually upwards, unless the mesh there is very fine. Several metals' bulk conductances are within about 1% of those that a second code, our DFT code, gave by another method, and CoSi's and CuAl2's within 3%. A finer mesh moved most tested bulks' by at most about 1%. In six wires, of Cu, Ru, Mo, NiAl, CoSi and NbAs, a cutoff of 600 eV, 5 Å more vacuum or denser k-points in the self-consistent run moved r²SCAN's conductance by at most 1.3%, its excess energy by 0.2% and its work function by 0.09 eV (2%). Two other settings matter more. ", "lab_check": "The conductance hasn't been checked against measurements. The work functions missed our check, on 24 clean faces of ten elements, in films of 1.5 nm or more, against Derry, Kern and Worth's recommended values (as arXiv:1902.07811 quotes them). On average r²SCAN's were 0.28 eV (5.9%) off, PBEsol's 0.20 eV (4.2%) and RPBE's 0.41 eV (8.7%), mostly too low, where our mark was 5%. Their changes between faces were 38 to 43% off, against a mark of 35%, though about 89% had the right sign.", "results": {"r²SCAN": {"ballistic_conductance_along": {"[110]": {"in_quanta_of_2e2_over_h": 5.05, "per_area_of_the_cross_section_per_fOhm_m2": 0.653, "the_bulk's_per_fOhm_m2": 0.799, "over_the_bulk's": 0.818, "quanta_with_the_chemical_potential_shifted_by_eV": {"-0.2": 6.94, "-0.1": 5.87, "+0.1": 5.0, "+0.2": 5.1}, "conductivity_over_the_bulk's_if_all_states_had_one_lifetime": 0.52}}, "density_of_states_at_the_chemical_potential_per_eV_and_atom_of_the_conductor": 0.357, "the_bulk's_density_of_states": 0.32, "work_function_eV": 4.76, "excess_energy_eV_per_atom": 0.809, "excess_energy_per_nominal_surface_J_m2": 2.26}, "PBEsol": {"lengths_scaled_by": 0.9999, "ballistic_conductance_along": {"[110]": {"in_quanta_of_2e2_over_h": 5.07, "per_area_of_the_cross_section_per_fOhm_m2": 0.657, "the_bulk's_per_fOhm_m2": 0.804, "over_the_bulk's": 0.817, "quanta_with_the_chemical_potential_shifted_by_eV": {"-0.2": 8.04, "-0.1": 6.49, "+0.1": 5.03, "+0.2": 5.13}, "conductivity_over_the_bulk's_if_all_states_had_one_lifetime": 0.51}}, "density_of_states_at_the_chemical_potential_per_eV_and_atom_of_the_conductor": 0.383, "the_bulk's_density_of_states": 0.337, "work_function_eV": 4.74, "excess_energy_eV_per_atom": 0.828, "excess_energy_per_nominal_surface_J_m2": 2.32}, "RPBE": {"lengths_scaled_by": 1.0134, "ballistic_conductance_along": {"[110]": {"in_quanta_of_2e2_over_h": 5.09, "per_area_of_the_cross_section_per_fOhm_m2": 0.641, "the_bulk's_per_fOhm_m2": 0.783, "over_the_bulk's": 0.819, "quanta_with_the_chemical_potential_shifted_by_eV": {"-0.2": 7.89, "-0.1": 6.54, "+0.1": 5.02, "+0.2": 5.19}, "conductivity_over_the_bulk's_if_all_states_had_one_lifetime": 0.526}}, "density_of_states_at_the_chemical_potential_per_eV_and_atom_of_the_conductor": 0.405, "the_bulk's_density_of_states": 0.354, "work_function_eV": 4.59, "excess_energy_eV_per_atom": 0.652, "excess_energy_per_nominal_surface_J_m2": 1.78}}, "agreement_on_the_conductance_per_area": {"[110]": {"range_across_methods_as_percent_of_their_mean": 2, "it_is": "below the bulk's in every method"}}, "inside_the_wire": {"about": "In r²SCAN. The shares of the conductance along [110] weigh each state by its projections on the atoms' spheres, which favour d orbitals.", "a_bond_joins_atoms_of_the_ideal_cut_within_A": 2.76, "percent_of_the_bulk's_bonds_lost": 26, "mean_change_in_a_bond's_length_percent": -1.1, "widest_distance_across_between_nuclei_A": 7.7, "percent_of_atoms_that_lost_a_bond": 78, "percent_of_the_conductance_on_those": 76}, "structure_in_r²SCAN": {"repeat_A": [[3.757, 0.0, 0.0]], "currents'_directions": {"[110]": [1.0, 0.0, 0.0]}, "atoms_A": [["Si", 1.878, 4.227, 9.115], ["Si", 0.0, 5.373, 7.513], ["Co", 0.0, 3.235, 8.289], ["Co", 1.878, 6.365, 8.338], ["Si", 1.878, 2.025, 7.691], ["Si", 0.0, 3.033, 10.585], ["Si", 0.0, 3.291, 6.03], ["Si", 1.878, 6.309, 10.598], ["Si", 1.878, 6.567, 6.042], ["Si", 0.0, 7.575, 8.937], ["Co", 1.878, 4.17, 11.396], ["Co", 0.0, 5.43, 5.232], ["Si", 0.0, 1.062, 9.161], ["Si", 1.878, 4.318, 4.709], ["Si", 0.0, 5.282, 11.918], ["Co", 1.879, 2.216, 5.462], ["Si", 1.878, 8.538, 7.467], ["Co", 0.0, 7.384, 11.166]]}, "run_times": ["r²SCAN relaxation of a bulk crystal, in VASP, 2 runs (3 atoms): 20 to 49 s each on 16 vCPUs (AMD EPYC).", "r²SCAN bands of a bulk crystal, in VASP (3 atoms): 301 s on 32 vCPUs (AMD EPYC).", "PBEsol relaxation of a bulk crystal, in VASP, 2 runs (3 atoms): 12 to 26 s each on 16 vCPUs (AMD EPYC).", "PBEsol bands of a bulk crystal, in VASP (3 atoms): 138 s on 32 vCPUs (AMD EPYC).", "RPBE relaxation of a bulk crystal, in VASP, 2 runs (3 atoms): 9 to 20 s each on 16 vCPUs (AMD EPYC).", "RPBE bands of a bulk crystal, in VASP (3 atoms): 169 s on 32 vCPUs (AMD EPYC).", "PBEsol relaxation of a wire, in VASP, 2 runs (18 atoms): 170 to 236 s each on 32 vCPUs (AMD EPYC, Intel Xeon).", "r²SCAN relaxation of a wire, in VASP (18 atoms): 231 s on 32 vCPUs (AMD EPYC).", "r²SCAN single point of a wire, in VASP, 4 runs (18 atoms): 276 to 659 s each on 32 vCPUs (AMD EPYC, Intel Xeon).", "r²SCAN bands of a wire, in VASP (18 atoms): 783 s on 32 vCPUs (AMD EPYC).", "r²SCAN single point of a bulk crystal, in VASP (3 atoms): 202 s on 16 vCPUs (AMD EPYC).", "PBEsol bands of a wire, in VASP (18 atoms): 464 s on 32 vCPUs (AMD EPYC).", "PBEsol single point of a bulk crystal, in VASP (3 atoms): 54 s on 16 vCPUs (AMD EPYC).", "RPBE bands of a wire, in VASP (18 atoms): 402 s on 32 vCPUs (AMD EPYC).", "RPBE single point of a bulk crystal, in VASP (3 atoms): 56 s on 16 vCPUs (AMD EPYC)."]}